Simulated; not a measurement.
{"formula": "CdS", "space_group": "F-43m", "property": "a dopant's or impurity's charge states, levels and formation energy", "of": {"defect": "Ir on Cd's site"}, "series": ["Guests on Cd's site in CdS (F-43m)", "Ir on Cd's site in different crystals"], "results": {"r²SCAN": {"method": {"name": "r²SCAN supercell at one k-point, searched from several starting structures in PBEsol, corrected for its size, and set against HSE06's band edges, with the energies of the states that are stable or nearly so from a larger supercell of 128 atoms", "program": "VASP 6.6.1 for the supercells and the alignment of the band edges, and our DFT code for the host's permittivities, gap in HSE06 and competing phases, with our own scripts for the search, the relaxations and the size correction", "known_error": "As it's run here, against 33 measured levels of 4d and 5d metals on a site (21 in Si or Ge), this method was 0.18 eV off on average, or 14% of the gap (35% at worst), and mostly too high, where guessing mid-gap is 26% off. Any that it didn't find in the gap (5) count as at its edge. That passed our mark. The tests of the method as it's run here weren't blind: the calculation, and our rules for which values count, were refined after results on those cases had been seen, though nothing was fitted to them. Formation energies were checked only for 8 interstitial 3d metals in Si, and were 0.43 eV (16%) from measured ones on average, and mostly too low.", "formation_energies": "They are VASP's, all raised by 0.04 eV, which is our DFT code's difference from it on single points at a charge of +1, each with its own elements. That is because VASP's PAW files here are lighter."}, "values": {"host_band_gap_in_HSE06_eV": 2.11, "stable_charges": [3, 2, 1, 0], "transition_levels": [{"charges": "+3/+2", "above_valence_band_eV": 0.12, "below_conduction_band_eV": 1.98}, {"charges": "+2/+1", "above_valence_band_eV": 0.62, "below_conduction_band_eV": 1.49}, {"charges": "+1/0", "above_valence_band_eV": 1.12, "below_conduction_band_eV": 0.99}], "formation_energy_with_fermi_level_at_valence_band_top_eV": {"+3": 0.81, "+2": 0.93, "+1": 1.55, "0": 2.67, "-1": 5.07}, "formation_energy_with_fermi_level_in_mid_gap_eV": 2.6, "growth_for_these_energies": {"favours_the_defect": "most", "chemical_potentials_from_elements_at_0_K_eV": {"Ir": 0.0, "Cd": -0.73}, "in_equilibrium_with": ["elemental Ir", "solid CdIr₂S₄ from OQMD"]}, "unpaired_electrons": {"+3": 0, "+2": 1, "+1": null, "0": 3}, "capture_of_a_carrier": {"charge_before": 0, "captures": "hole", "zero_phonon_line_eV": 1.12, "relaxation_energy_eV": 0.34, "mean_phonon_energy_meV": 32, "huang_rhys_factor": 10.8, "classical_barrier_to_nonradiative_capture_eV": 0.44, "emission_peak_if_radiative_eV": 0.78, "emission_width_at_300_K_eV": 0.33}}, "bader_charges": {"method": "Bader's partition of r²SCAN's density in our DFT code, on VASP's structures and spins, in units of e. They are usually much smaller than formal charges.", "by_the_cell's_charge": {"+3": {"guest": 0.68, "atom_that_it_replaces": 0.94, "nearest_neighbours": [{"element": "S", "count": 4, "mean_charge": -0.57, "in_the_perfect_crystal": -0.94}]}, "+2": {"guest": 0.64, "atom_that_it_replaces": 0.94, "nearest_neighbours": [{"element": "S", "count": 4, "mean_charge": -0.65, "in_the_perfect_crystal": -0.94}]}, "+1": {"guest": 0.57, "atom_that_it_replaces": 0.94, "nearest_neighbours": [{"element": "S", "count": 4, "mean_charge": -0.73, "in_the_perfect_crystal": -0.94}]}, "0": {"guest": 0.49, "atom_that_it_replaces": 0.94, "nearest_neighbours": [{"element": "S", "count": 4, "mean_charge": -0.81, "in_the_perfect_crystal": -0.94}]}}}, "second_code": {"method": "Our DFT code repeated the stable states in r²SCAN as single points on VASP's structures and spins, with its own PAW files and its own energies of the elements. It then searched each for a lower electronic state, with the spin free and the atoms held. The structures, the band edges, any change in a larger supercell and any hydrogen-like estimate are taken from the first calculation, so those aren't checked.", "levels_above_valence_band": {"(+3/+2)": {"VASP_eV": 0.12, "dft_eV": 0.17, "difference_as_percent_of_the_gap": 2.0}, "(+2/+1)": {"VASP_eV": 0.62, "dft_eV": 0.64, "difference_as_percent_of_the_gap": 1.1}, "(+1/0)": {"VASP_eV": 1.12, "dft_eV": 1.13, "difference_as_percent_of_the_gap": 0.6}}, "formation_energy_from_the_elements_in_mid_gap": {"VASP_eV": 3.3, "dft_eV": 3.33, "difference_as_percent": 1.2}, "search_by_charge": {"+3": "It found no state more than 0.05 eV lower.", "+2": "It found no state more than 0.05 eV lower.", "+1": "It found no state more than 0.05 eV lower.", "0": "It found no state more than 0.05 eV lower."}}, "g0w0": {"method": "Our DFT code ran G₀W₀ from r²SCAN, without spin–orbit coupling, on the host's own cell, with a k-mesh of 4×4×4, and on the defect's closed shells, with the supercell's 54 sites and one k-point. A closed shell's quasiparticle gives the level with the atoms held, and our own code corrects that for the cell's size, taking its charge as a point. VASP's energy of the relaxation that follows is added where an electron leaves, and subtracted where one arrives. A level that takes several electrons at once is the mean of its steps. These levels weren't converged in the cell's size or checked against measurements, and a d or f level can depend strongly on the functional from which G₀W₀ starts.", "host's_gap_eV": 2.37, "levels": {"(+3/+2)": {"r²SCAN's_level_as_percent_of_HSE06's_gap": 6, "G₀W₀'s_level_above_its_valence_band_eV": 0.23, "as_percent_of_its_gap": 10, "steps": [{"from_charge": 3, "to_charge": 2, "G₀W₀'s_level_with_the_atoms_held_eV": 0.56, "r²SCAN's_relaxation_energy_eV": 0.42, "change_in_a_larger_supercell_eV": 0.09}]}}}}, "HSE06": {"method": {"name": "HSE06 supercell at one k-point, with the atoms relaxed from where r²SCAN left them after a search in PBEsol, and corrected for its size, with r²SCAN's changes of energy in a larger supercell of 128 atoms", "program": "Our DFT code, after the semilocal runs in VASP 6.6.1, with our own scripts for the search, the relaxations and the size correction", "known_error": "As it's run here, against 33 measured levels of 4d and 5d metals on a site (21 in Si or Ge), this method was 0.12 eV off on average, or 10% of the gap (32% at worst), and mostly too high, where guessing mid-gap is 26% off. Any that it didn't find in the gap (6) count as at its edge. That passed our mark. The tests of the method as it's run here weren't blind: the calculation, and our rules for which values count, were refined after results on those cases had been seen, though nothing was fitted to them."}, "values": {"host_band_gap_eV": 2.11, "stable_charges": [3, 2, 1, 0], "transition_levels": [{"charges": "+3/+2", "above_valence_band_eV": 0.05, "below_conduction_band_eV": 2.06}, {"charges": "+2/+1", "above_valence_band_eV": 0.51, "below_conduction_band_eV": 1.6}, {"charges": "+1/0", "above_valence_band_eV": 0.99, "below_conduction_band_eV": 1.12}], "capture_of_a_carrier": {"charge_before": 1, "captures": "electron", "zero_phonon_line_eV": 1.12, "relaxation_energy_eV": 0.45, "mean_phonon_energy_meV": 34, "huang_rhys_factor": 13.1, "classical_barrier_to_nonradiative_capture_eV": 0.25, "emission_peak_if_radiative_eV": 0.67, "emission_width_at_300_K_eV": 0.38}}}, "DD-RSH-CAM": {"method": {"name": "DD-RSH-CAM supercell at one k-point, with the atoms relaxed from where r²SCAN left them after a search in PBEsol, and corrected for its size, with r²SCAN's changes of energy in a larger supercell of 128 atoms", "program": "Our DFT code, after the semilocal runs in VASP 6.6.1, with our own scripts for the search, the relaxations and the size correction", "known_error": "As it's run here, against 31 measured levels of 4d and 5d metals on a site (21 in Si or Ge), this method was 0.17 eV off on average, or 13% of the gap (32% at worst), and mostly too high, where guessing mid-gap is 25% off. Any that it didn't find in the gap (6) count as at its edge. That passed our mark. It gave no value for 2 more. The tests of the method as it's run here weren't blind: the calculation, and our rules for which values count, were refined after results on those cases had been seen, though nothing was fitted to them."}, "values": {"host_band_gap_eV": 2.68, "stable_charges": [3, 2, 1, 0], "transition_levels": [{"charges": "+3/+2", "above_valence_band_eV": 0.26, "below_conduction_band_eV": 2.42}, {"charges": "+2/+1", "above_valence_band_eV": 0.69, "below_conduction_band_eV": 1.99}, {"charges": "+1/0", "above_valence_band_eV": 1.12, "below_conduction_band_eV": 1.56}], "capture_of_a_carrier": {"charge_before": 1, "captures": "electron", "zero_phonon_line_eV": 1.56, "relaxation_energy_eV": 0.52, "mean_phonon_energy_meV": 36, "huang_rhys_factor": 14.5, "classical_barrier_to_nonradiative_capture_eV": 0.52, "emission_peak_if_radiative_eV": 1.04, "emission_width_at_300_K_eV": 0.42}}}}, "agreement": "The functionals r²SCAN, HSE06 and DD-RSH-CAM agree that this defect can turn positive (a donor level), and that it is stable at a charge of +3, +2, +1 and 0. A level counts here however deep it is, and needn't dope the crystal. Of the levels that can be compared, (+1/0) differs most: r²SCAN, HSE06 and DD-RSH-CAM put it 53%, 47% and 42% of the way up their gaps, and differ by 11% of the gap. These results aren't independent: the hybrids start from r²SCAN's structures and spins, or from each other's, and try no other charge, and r²SCAN takes HSE06's band edges.", "formation_energy_from_the_elements_in_mid_gap": {"about": "The guest comes from its element at 0 K, and any atom that it replaces returns to its own, so no compound limits their chemical potentials. The Fermi level is in the middle of HSE06's gap, and each method has its own lowest charge there. The elements have r²SCAN's structures and magnetic orders in each method, but for weak moments and moves worth under 0.05 eV, and any change that r²SCAN found in a larger supercell is added in each. Unless it's noted otherwise, the r²SCAN and rev-vdW-DF2 values are VASP's, shifted by our DFT code's difference from it on single points in r²SCAN. The HSE06 value comes from the same code and supercells as its levels, with no dispersion forces. The rev-vdW-DF2 value comes from single points in VASP on r²SCAN's structures and spins, at each charge within 0.5 eV of the lowest in r²SCAN. HSE06's and rev-vdW-DF2's formation energies haven't been checked against measurements. The charge in mid-gap is +1 in r²SCAN, 0 in HSE06, +1 in rev-vdW-DF2. HSE06's value rests on elemental Ir, and a hybrid is poorly suited to a metal with partly filled d bands.", "r²SCAN": {"program": "VASP, shifted towards our DFT code", "charge": 1, "energy_eV": 3.33}, "HSE06": {"program": "our DFT code", "charge": 0, "energy_eV": 3.12, "by_charge_with_fermi_level_at_valence_band_top_eV": {"+3": 1.57, "+2": 1.61, "+1": 2.13, "0": 3.12}}, "rev-vdW-DF2": {"program": "VASP, shifted towards our DFT code", "charge": 1, "energy_eV": 3.3}, "agreement": {"on_the_sign": "they agree", "spread_eV": 0.21, "spread_as_percent_of_the_mean_size": 6}}, "explaining_quantities": {"about": "These are for the first supercell, and the charges that came out stable, except those whose energy is only an estimate. Each functional relaxes from the last one's structure, and stops once it's predicted to gain under 8 meV more (16 in r²SCAN, after its first step), so distances may be a few hundredths of an Å off its own minimum, or still the last one's. One k-point can split bonds that should be equal, by as much as 6% for a soft centre in a narrow gap, and so a splitting of that size doesn't show a real distortion. A guest's move off its site may be false too. Orbitals are Kohn–Sham ones at the supercell's one k-point, which misses the band edges, and count from that functional's own valence-band top with no correction for the cell's charge, so they aren't transition levels. The nearest atoms needn't all be bonded.", "host_band_edges_on_r²SCAN's_structure_with_the_mean_potentials_aligned": {"r²SCAN": {"valence_band_top_eV": 0.0, "conduction_band_bottom_eV": 1.53}, "HSE06": {"valence_band_top_eV": -0.39, "conduction_band_bottom_eV": 1.72}}, "host_static_permittivity_in_r²SCAN_principal_values": [9.1, 9.1, 9.1], "r²SCAN": {"moments_and_shares": "within VASP's atomic spheres", "nearest_atoms_of_the_replaced_atom_Å": {"S": [2.54, 2.54, 2.55, 2.55]}, "by_charge": {"+3": {"no_atom_moved_in_this_functional": true, "nearest_atoms_Å": {"S": [2.22, 2.23, 2.24, 2.24]}, "guest_off_its_site_Å": 0.04, "largest_move_of_a_host_atom_Å": 0.35, "the_cell's_moment_μB": 0, "highest_filled_orbital": {"eV": -0.18, "percent_on_the_guest": 4}, "lowest_empty_orbital": {"eV": 0.64, "percent_on_the_guest": 52}}, "+2": {"no_atom_moved_in_this_functional": true, "nearest_atoms_Å": {"S": [2.26, 2.26, 2.27, 2.28]}, "guest_off_its_site_Å": 0.04, "largest_move_of_a_host_atom_Å": 0.32, "the_cell's_moment_μB": 1, "moment_on_the_guest_μB": 0.49, "highest_filled_orbital": {"eV": 0.29, "percent_on_the_guest": 49}, "lowest_empty_orbital": {"eV": 0.91, "percent_on_the_guest": 53}}, "+1": {"is_settled": false, "nearest_atoms_Å": {"S": [2.3, 2.3, 2.36, 2.36]}, "guest_off_its_site_Å": 0.02, "largest_move_of_a_host_atom_Å": 0.26, "the_cell's_moment_μB": 2, "moment_on_the_guest_μB": 1.12, "highest_filled_orbital": {"eV": 0.53, "percent_on_the_guest": 51}, "lowest_empty_orbital": {"eV": 1.02, "percent_on_the_guest": 55}}, "0": {"nearest_atoms_Å": {"S": [2.39, 2.39, 2.39, 2.39]}, "guest_off_its_site_Å": 0.04, "largest_move_of_a_host_atom_Å": 0.17, "the_cell's_moment_μB": 3, "moment_on_the_guest_μB": 1.8, "highest_filled_orbital": {"eV": 0.84, "percent_on_the_guest": 52}, "lowest_empty_orbital": {"eV": 1.95, "percent_on_the_guest": 62}}}}, "HSE06": {"moments_and_shares": "Hirshfeld's and Voronoi's, in our DFT code", "nearest_atoms_of_the_replaced_atom_Å": {"S": [2.54, 2.54, 2.55, 2.55]}, "by_charge": {"+3": {"nearest_atoms_Å": {"S": [2.2, 2.2, 2.22, 2.22]}, "guest_off_its_site_Å": 0.03, "largest_move_of_a_host_atom_Å": 0.36, "the_cell's_moment_μB": 0, "highest_filled_orbital": {"eV": -0.2, "percent_on_the_guest": 2}, "lowest_empty_orbital": {"eV": 1.31, "percent_on_the_guest": 36}}, "+2": {"nearest_atoms_Å": {"S": [2.26, 2.26, 2.28, 2.29]}, "guest_off_its_site_Å": 0.08, "largest_move_of_a_host_atom_Å": 0.34, "the_cell's_moment_μB": 1, "moment_on_the_guest_μB": 0.53, "highest_filled_orbital": {"eV": 0.17, "percent_on_the_guest": 31}, "lowest_empty_orbital": {"eV": 1.57, "percent_on_the_guest": 39}}, "+1": {"nearest_atoms_Å": {"S": [2.29, 2.29, 2.36, 2.37]}, "guest_off_its_site_Å": 0.01, "largest_move_of_a_host_atom_Å": 0.29, "the_cell's_moment_μB": 2, "moment_on_the_guest_μB": 1.2, "highest_filled_orbital": {"eV": 0.44, "percent_on_the_guest": 34}, "lowest_empty_orbital": {"eV": 1.72, "percent_on_the_guest": 43}}, "0": {"no_atom_moved_in_this_functional": true, "nearest_atoms_Å": {"S": [2.39, 2.39, 2.39, 2.39]}, "guest_off_its_site_Å": 0.04, "largest_move_of_a_host_atom_Å": 0.17, "the_cell's_moment_μB": 3, "moment_on_the_guest_μB": 1.97, "highest_filled_orbital": {"eV": 0.75, "percent_on_the_guest": 36}, "lowest_empty_orbital": {"eV": 2.72, "percent_on_the_guest": 34}}}}, "DD-RSH-CAM": {"moments_and_shares": "Hirshfeld's and Voronoi's, in our DFT code", "nearest_atoms_of_the_replaced_atom_Å": {"S": [2.54, 2.54, 2.55, 2.55]}, "by_charge": {"+3": {"nearest_atoms_Å": {"S": [2.2, 2.21, 2.21, 2.21]}, "guest_off_its_site_Å": 0.03, "largest_move_of_a_host_atom_Å": 0.36, "the_cell's_moment_μB": 0, "highest_filled_orbital": {"eV": -0.22, "percent_on_the_guest": 1}, "lowest_empty_orbital": {"eV": 1.9, "percent_on_the_guest": 36}}, "+2": {"nearest_atoms_Å": {"S": [2.25, 2.24, 2.27, 2.28]}, "guest_off_its_site_Å": 0.09, "largest_move_of_a_host_atom_Å": 0.36, "the_cell's_moment_μB": 1, "moment_on_the_guest_μB": 0.57, "highest_filled_orbital": {"eV": 0.04, "percent_on_the_guest": 26}, "lowest_empty_orbital": {"eV": 2.16, "percent_on_the_guest": 39}}, "+1": {"nearest_atoms_Å": {"S": [2.29, 2.29, 2.38, 2.38]}, "guest_off_its_site_Å": 0.01, "largest_move_of_a_host_atom_Å": 0.29, "the_cell's_moment_μB": 2, "moment_on_the_guest_μB": 1.31, "highest_filled_orbital": {"eV": 0.29, "percent_on_the_guest": 28}, "lowest_empty_orbital": {"eV": 2.25, "percent_on_the_guest": 42}}, "0": {"nearest_atoms_Å": {"S": [2.42, 2.42, 2.42, 2.42]}, "guest_off_its_site_Å": 0.03, "largest_move_of_a_host_atom_Å": 0.14, "the_cell's_moment_μB": 3, "moment_on_the_guest_μB": 2.13, "highest_filled_orbital": {"eV": 0.5, "percent_on_the_guest": 28}, "lowest_empty_orbital": {"eV": 3.48, "percent_on_the_guest": 20}}}}}, "structure": {"host": {"relaxed_in": "r²SCAN", "relaxed_by": "our DFT code", "cell": {"a": 5.878}, "sites": [["Cd", "4a", 0, 0, 0], ["S", "4c", 0.25, 0.25, 0.25]], "starting_structure": "a measured one from the Crystallography Open Database"}, "defect_in_r²SCAN": {"supercell_vectors_Å": [[-8.816, 0.0, 8.816], [0.0, 8.816, 8.816], [-8.816, 8.816, 0.0]], "the_16_nearest_atoms_from_the_guest_by_charge_Å": {"+3": [["S", -1.27, 1.3, -1.27], ["S", 1.27, 1.33, 1.26], ["S", 1.31, -1.26, -1.31], ["S", -1.31, -1.26, 1.3], ["Cd", -0.08, -2.93, -2.98], ["Cd", -2.98, -2.93, -0.08], ["Cd", 0.07, -2.96, 2.98], ["Cd", 2.98, -2.96, 0.07], ["Cd", 2.98, -0.06, 2.98], ["Cd", -2.99, 0.12, 2.99], ["Cd", 2.99, 0.12, -2.99], ["Cd", -3.0, 3.02, 0.09], ["Cd", 0.1, 3.02, -3.0], ["Cd", 3.0, 3.04, -0.11], ["Cd", -0.11, 3.04, 3.0], ["Cd", -3.04, -0.07, -3.04]], "+2": [["S", 1.3, -1.32, -1.29], ["S", -1.28, -1.32, 1.3], ["S", 1.37, 1.19, 1.37], ["S", -1.36, 1.2, -1.37], ["Cd", -2.97, 2.9, 0.03], ["Cd", 2.97, 2.9, -0.03], ["Cd", 0.04, 2.9, -2.98], ["Cd", -0.04, 2.9, 2.98], ["Cd", -2.94, -2.97, -0.06], ["Cd", -0.06, -2.97, -2.95], ["Cd", -2.96, 0.03, 2.97], ["Cd", 2.96, 0.03, -2.96], ["Cd", 2.95, -2.98, 0.06], ["Cd", 0.06, -2.98, 2.96], ["Cd", 2.99, -0.12, 2.99], ["Cd", -2.99, -0.11, -3.0]], "+1, not settled": [["S", 1.28, -1.4, -1.3], ["S", -1.29, -1.4, 1.29], ["S", 1.35, 1.39, 1.36], ["S", -1.35, 1.39, -1.36], ["Cd", 2.89, 0.02, -2.9], ["Cd", -2.9, 0.01, 2.89], ["Cd", 2.92, 0.03, 2.92], ["Cd", -2.92, 0.03, -2.93], ["Cd", 2.92, -2.94, 0.05], ["Cd", -2.93, -2.95, -0.06], ["Cd", 0.05, -2.95, 2.93], ["Cd", -0.07, -2.95, -2.94], ["Cd", 2.93, 2.98, -0.02], ["Cd", -2.94, 2.97, 0.01], ["Cd", -0.02, 2.98, 2.94], ["Cd", 0.01, 2.98, -2.95]], "0": [["S", 1.39, -1.37, -1.38], ["S", -1.39, -1.37, 1.38], ["S", -1.37, 1.39, -1.37], ["S", 1.37, 1.4, 1.37], ["Cd", 2.92, -2.89, -0.01], ["Cd", -0.01, -2.89, 2.92], ["Cd", 0.0, -2.89, -2.93], ["Cd", -2.93, -2.89, 0.0], ["Cd", 2.91, 0.05, 2.91], ["Cd", 2.91, 0.03, -2.92], ["Cd", -2.92, 0.03, 2.91], ["Cd", -2.92, 0.04, -2.92], ["Cd", 0.0, 2.95, 2.91], ["Cd", -2.91, 2.95, -0.01], ["Cd", -0.01, 2.95, -2.91], ["Cd", 2.91, 2.95, 0.0]]}}}, "notes": {"on all the methods": ["Charges from +3 to −3 were calculated, in a supercell of 54 atoms whose images lie 12.5 Å apart. There, at one mean-value k-point, away from Γ, VASP relaxed 67 defect structures with PBEsol, and then, with r²SCAN, the best at each charge that the defect held. A relaxation stops, often at its first step in the second functional, once it is predicted to gain under 4 meV more in the first or 8 meV in the second (16 after its first step), and that gain is counted. One that runs out of steps may have up to 50 meV left. The size correction (after Kumagai and Oba) uses a static permittivity of 9.1. Of the structures in PBEsol, 28 began from random distortions, at charges of +3, +2, +1, 0 and −1. Where PBEsol left other forms near the best there, the lowest few were relaxed in r²SCAN too. Last, two in PBEsol began from the best structure of a nearby charge. That stage, with its finds carried to nearby charges, lowered the first supercell's own state by 0.05 eV at +1.", "Only the nearest neighbours are listed, so longer bonds may be left out.", "Every value leaves out spin–orbit coupling, which in r²SCAN narrows the host's gap by 0.02 eV (1%). It is strong in the 5d shell of Ir, so any level or spin that involves that shell is less sure.", "The host was relaxed with its symmetry kept. On a coarser k-mesh that both codes took, VASP's gap with the supercell's PAW files differs from our DFT code's in HSE06 by −0.006 eV (−0.3%), and in DD-RSH-CAM by +0.008 eV (+0.3%).", "DD-RSH-CAM's share of exact exchange comes from the electronic permittivity in r²SCAN, and wasn't made self-consistent. Fitted to the screening in the random-phase approximation on r²SCAN's bands, its inverse range is 1.23 Å⁻¹.", "The search can still miss a lower structure. In 91 settled defects of a random sample, twelve further random starting structures at each charge that they held lowered the least energy at some Fermi level by over 0.1 eV in 11, in r²SCAN's first supercell. The median of those falls was 0.4 eV (17% of the gap), and the largest 1.9 eV. Counting unstable charges too, 27 of 424 states fell by over 0.1 eV. This record's values include no such further random structures.", "At a charge of +1, the stage with random starts replaced the search's earlier state, for a gain of under 0.5 eV. That earlier state didn't go on to any larger supercell or hybrid, where it could be the lower. ", "To scale any error here, 0.1 eV is 4.7% of this crystal's gap in HSE06. The tests and other runs of ours that the methods' notes cite mostly used earlier builds of the programs."], "on r²SCAN": ["Aligned by the mean electrostatic potential, HSE06's valence-band top lies 0.39 eV below r²SCAN's, and its conduction-band bottom 0.19 eV above r²SCAN's, whose gap is 1.53 eV with the supercell's settings. Unless it is said below, a deep level stays put while those edges move, so its depth changes by that edge's shift.", "With r²SCAN, VASP also relaxed the states that are stable or nearly so in a larger supercell, of 128 atoms whose images lie 16.6 Å apart, and corrected them likewise. That changed their energies by −0.06 eV at +3, +0.02 eV at +2, +0.02 eV at +1, −0.01 eV at 0 and +0.04 eV at −1. The results include those changes, while the structures and the relaxation that follows a capture are the first cell's. Any other charge takes the change of the nearest one that was repeated. Counting from the valence-band top, the first cell alone gave (+3/+2) at 0.04 eV; (+2/+1) at 0.62 eV; (+1/0) at 1.16 eV.", "No negative state was found to be stable in the gap (though the crossing (0/−1) lies only 0.29 eV inside the conduction band).", "At a charge of +1, with two unpaired electrons and 73% of the atoms' spin on one Ir, it has 4 S at 2.30 to 2.36 Å, where Cd had 4 S at 2.55 Å. At a charge of 0, with three unpaired electrons and 77% of the atoms' spin on one Ir, it has 4 S at 2.39 Å, where Cd had 4 S at 2.55 Å. At a charge of +2, with one unpaired electron and 67% of the atoms' spin on one Ir, it has 4 S at 2.27 Å, where Cd had 4 S at 2.55 Å. At a charge of +3, it has 4 S at 2.23 Å, where Cd had 4 S at 2.55 Å.", "At a charge of 0 the defect can capture a hole from the valence-band top, which frees 1.12 eV. The atoms then move, by 2.8 amu^½ Å in mass-weighted distance, and give 0.34 eV to phonons, so the emission peaks at 0.78 eV. Of that relaxation, 0.11 eV is the correction for the cell's size, mostly for the ions' polarisation beyond it. The motion and its forces are only those within the cell. By the forces that set off that motion, the phonons' mean energy is 32 meV, and so the Huang–Rhys factor is 11. That makes the band 0.25 eV wide at half its height in the cold, and 0.33 eV at 300 K. The two states' parabolas cross 0.44 eV up, which is the classical barrier to capture without light. Any error in HSE06's gap passes into these energies. Stiff modes rule the phonons' mean energy, so the Huang–Rhys factor is a lower bound. This isn't the light of a transition within Ir's own d or f shells, which wasn't calculated. In our tests of an earlier version of this method in GaN, emission peaks were 0.15 to 0.9 eV too low, or 4 to 26% of its gap.", "Where Ir has a partly filled d or f shell, its levels are less sure, since r²SCAN misplaces such a shell. The spin isn't settled, since in the first supercell, with no unpaired electrons the charge of +1 lies only about 0.11 eV higher than with two. That near the valence-band top, and at so high a charge, (+3/+2) may not lie in the gap at all, given the error of the correction for the cell's size.", "With the Fermi level at the valence-band top, the formation energy is 8.38 eV at a charge of −2 and 11.61 eV at −3. By these runs those charges are never stable, and in a larger cell the defect may not keep them.", "The size correction reaches 1.6 eV in the first supercell, so the energy at a charge of +3 is less sure. The level (+3/+2) lies inside r²SCAN's own valence band, and would leave the gap if it moved with that edge to HSE06's.", "The chemical potentials rest on energies at 0 K in r²SCAN, by our DFT code, of the elements, the host and any competing phases, each relaxed within its symmetry and searched for lower magnetic states in small cells. Those phases were picked from lists of known and predicted crystals by earlier calculations and learned potentials' estimates, so one may have been missed. Unmeasured cells that seem to be only the host with a little of the guest weren't counted.", "The potentials depend on a compound of which our lists have no measured structure. If it isn't really so stable, the defect would usually cost less."], "on HSE06": ["Our DFT code then relaxed the perfect cell and eight of the defect's structures in HSE06, on the same lattice. The perfect cell's atoms hardly moved. The valence-band top is the perfect cell's highest level, moved by HSE06's step from its k-point to the true top, and the gap of 2.1 eV is HSE06's by our DFT code.", "At each structure's end our DFT code searched for a lower electronic state, with the net spin free. The atoms were held in that search, so it can miss a state that is lower only once they have moved. For the states that count it found none more than 0.03 eV lower.", "With r²SCAN, VASP also relaxed the states that are stable or nearly so in a larger supercell, of 128 atoms whose images lie 16.6 Å apart, and corrected them likewise. That changed their energies by −0.06 eV at +3, +0.02 eV at +2, +0.02 eV at +1, −0.01 eV at 0 and +0.04 eV at −1. HSE06 wasn't run in that cell, and its energies at those charges are given the same changes. Any other charge takes the change of the nearest one that was repeated.", "As the Fermi level rises through the gap, the defect's charge goes from +3 to +2, then +1, then 0. (+3/+2) lies 0.05 eV above the valence-band top and 2.06 eV below the conduction-band bottom. (+2/+1) lies 0.51 eV above the valence-band top and 1.60 eV below the conduction-band bottom. (+1/0) lies 0.99 eV above the valence-band top and 1.12 eV below the conduction-band bottom. No negative state was found to be stable in the gap (though the crossing (0/−1) lies only 0.42 eV inside the conduction band).", "Counting from the valence-band top, the study from r²SCAN's energies, in the same gap, has (+3/+2) at 0.12 eV; (+2/+1) at 0.62 eV; (+1/0) at 1.12 eV.", "At a charge of +1, with two unpaired electrons and 60% of the atoms' spin on one Ir, it has 4 S at 2.29 to 2.37 Å, where Cd had 4 S at 2.55 Å. At a charge of +2, with one unpaired electron and 53% of the atoms' spin on one Ir, it has 4 S at 2.26 to 2.29 Å, where Cd had 4 S at 2.55 Å. At a charge of 0, with three unpaired electrons and 66% of the atoms' spin on one Ir, it has 4 S at 2.39 Å, where Cd had 4 S at 2.55 Å. At a charge of +3, it has 4 S at 2.21 Å, where Cd had 4 S at 2.55 Å.", "The defect's own relaxation in HSE06 gained 0.02 eV at +3, 0.01 eV at +2, 0.00 eV at +1, 0.00 eV at 0, 0.02 eV at −1, 0.03 eV at −2 and 0.02 eV at −3.", "At a charge of +1 the defect can capture an electron from the conduction-band bottom, which frees 1.12 eV. The atoms then move, by 3.0 amu^½ Å in mass-weighted distance, and give 0.45 eV to phonons, so the emission peaks at 0.67 eV. Of that relaxation, 0.12 eV is the correction for the cell's size, mostly for the ions' polarisation beyond it. The motion and its forces are only those within the cell. By the forces that set off that motion, the phonons' mean energy is 34 meV, and so the Huang–Rhys factor is 13. That makes the band 0.29 eV wide at half its height in the cold, and 0.38 eV at 300 K. The two states' parabolas cross 0.25 eV up, which is the classical barrier to capture without light. Any error in HSE06's gap passes into these energies. Stiff modes rule the phonons' mean energy, so the Huang–Rhys factor is a lower bound. This isn't the light of a transition within Ir's own d or f shells, which wasn't calculated. This hybrid's light, as it's calculated here, wasn't checked against measurement.", "Where Ir has a partly filled d or f shell, its levels are less sure, since its starting structures and spins come from semilocal functionals, and a hybrid too can misplace such a shell. That near the valence-band top, and at so high a charge, (+3/+2) may not lie in the gap at all, given the error of the correction for the cell's size."], "on DD-RSH-CAM": ["Our DFT code then relaxed the perfect cell and eight of the defect's structures in DD-RSH-CAM, on the same lattice. The perfect cell's atoms hardly moved. The valence-band top is the perfect cell's highest level, moved by DD-RSH-CAM's step from its k-point to the true top, and the gap of 2.7 eV is DD-RSH-CAM's by our DFT code. DD-RSH-CAM's share of exact exchange falls from 100% at short range to 18% at long range, which is the inverse of the crystal's electronic permittivity, and is half way between at 0.4 Å.", "At each structure's end our DFT code searched for a lower electronic state, with the net spin free. The atoms were held in that search, so it can miss a state that is lower only once they have moved. For the states that count it found none more than 0.03 eV lower.", "With r²SCAN, VASP also relaxed the states that are stable or nearly so in a larger supercell, of 128 atoms whose images lie 16.6 Å apart, and corrected them likewise. That changed their energies by −0.06 eV at +3, +0.02 eV at +2, +0.02 eV at +1, −0.01 eV at 0 and +0.04 eV at −1. DD-RSH-CAM wasn't run in that cell, and its energies at those charges are given the same changes. Any other charge takes the change of the nearest one that was repeated.", "As the Fermi level rises through the gap, the defect's charge goes from +3 to +2, then +1, then 0. (+3/+2) lies 0.26 eV above the valence-band top and 2.42 eV below the conduction-band bottom. (+2/+1) lies 0.69 eV above the valence-band top and 1.99 eV below the conduction-band bottom. (+1/0) lies 1.12 eV above the valence-band top and 1.56 eV below the conduction-band bottom. No negative state was found to be stable in the gap (though the crossing (0/−1) lies only 0.34 eV inside the conduction band).", "Counting from the valence-band top, the study from r²SCAN's energies, in HSE06's gap of 2.1 eV, has (+3/+2) at 0.12 eV; (+2/+1) at 0.62 eV; (+1/0) at 1.12 eV. That puts (+3/+2) 1.98 eV, (+2/+1) 1.49 eV and (+1/0) 0.99 eV below HSE06's conduction-band bottom.", "At a charge of +1, with two unpaired electrons and 65% of the atoms' spin on one Ir, it has 4 S at 2.29 to 2.38 Å, where Cd had 4 S at 2.55 Å. At a charge of +2, with one unpaired electron and 57% of the atoms' spin on one Ir, it has 4 S at 2.24 to 2.28 Å, where Cd had 4 S at 2.55 Å. At a charge of 0, with three unpaired electrons and 71% of the atoms' spin on one Ir, it has 4 S at 2.42 Å, where Cd had 4 S at 2.55 Å. At a charge of +3, it has 4 S at 2.21 Å, where Cd had 4 S at 2.55 Å.", "The defect's own relaxation in DD-RSH-CAM gained 0.04 eV at +3, 0.01 eV at +2, 0.01 eV at +1, 0.01 eV at 0, 0.04 eV at −1, 0.06 eV at −2 and 0.21 eV at −3.", "At a charge of +1 the defect can capture an electron from the conduction-band bottom, which frees 1.56 eV. The atoms then move, by 3.0 amu^½ Å in mass-weighted distance, and give 0.52 eV to phonons, so the emission peaks at 1.04 eV. Of that relaxation, 0.12 eV is the correction for the cell's size, mostly for the ions' polarisation beyond it. The motion and its forces are only those within the cell. By the forces that set off that motion, the phonons' mean energy is 36 meV, and so the Huang–Rhys factor is 15. That makes the band 0.32 eV wide at half its height in the cold, and 0.42 eV at 300 K. The two states' parabolas cross 0.52 eV up, which is the classical barrier to capture without light. Any error in DD-RSH-CAM's gap passes into these energies. Stiff modes rule the phonons' mean energy, so the Huang–Rhys factor is a lower bound. This isn't the light of a transition within Ir's own d or f shells, which wasn't calculated. This hybrid's light, as it's calculated here, wasn't checked against measurement.", "Where Ir has a partly filled d or f shell, its levels are less sure, since its starting structures and spins come from semilocal functionals, and a hybrid too can misplace such a shell. That near the valence-band top, and at so high a charge, (+3/+2) may not lie in the gap at all, given the error of the correction for the cell's size."]}, "run_times": ["HSE06 single point, with a search for lower states, in our DFT code, 2 runs (54 atoms): 253 to 259 s each on 8 vCPUs (AMD EPYC).", "HSE06 relaxation, with a search for lower states, in our DFT code, 9 runs (54 atoms): 117 to 1,364 s each on 8 vCPUs (AMD EPYC, Intel Xeon).", "HSE06 band edges of the host in our DFT code (2 atoms): 27 s on 16 vCPUs (Intel Xeon).", "DD-RSH-CAM single point, with a search for lower states, in our DFT code, 2 runs (54 atoms): 320 to 482 s each on 8 vCPUs (AMD EPYC, Intel Xeon).", "DD-RSH-CAM relaxation, with a search for lower states, in our DFT code, 10 runs (54 atoms): 222 to 2,652 s each on 8 vCPUs (AMD EPYC, Intel Xeon).", "DD-RSH-CAM band edges of the host in our DFT code (2 atoms): 34 s on 16 vCPUs (Intel Xeon).", "HSE06 single point of a reference in our DFT code, 2 runs (1 to 2 atoms): 16 to 24 s each on 8 vCPUs (AMD EPYC).", "r²SCAN single point, with a search for lower states, in our DFT code, 5 runs (54 atoms): 58 to 253 s each on 8 vCPUs (AMD EPYC, Intel Xeon).", "r²SCAN single point of a reference in our DFT code, 2 runs (1 to 2 atoms): 5 to 6 s each on 8 vCPUs (AMD EPYC, Intel Xeon).", "G₀W₀ of the host in our DFT code (2 atoms): 11 s on 16 vCPUs (AMD EPYC).", "G₀W₀ of a doped supercell in our DFT code (54 atoms): 77 s on 16 vCPUs (AMD EPYC)."]}